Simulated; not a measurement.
{"series": "Core levels after a step on several surfaces: H₂S dissociates at a bond to H", "what_changes": "the surface", "about": "These values are gathered from the members' own records, and the series may have further members that aren't given here. A pair of members is compared in the methods that have both. The methods disagree on it if two put it in opposite orders, each by more than any stated margin, and it's otherwise too close to tell if one is within that margin. Signs are counted likewise. A percentage is null where the mean size is within the margin. Agreement between methods doesn't show that they're right.", "quantities": [{"quantity": "S 2p3/2 binding energy from the Fermi level, in eV", "methods_and_checks": ["Plane-wave PAW DFT in VASP 6.6.1, as the difference of total energies with and without a core hole, corrected on a surface for the hole's periodic images. Each functional takes the same structure, which r²SCAN+rVV10 in our DFT code relaxed, mostly from a learned potential's proposal. Each element's binding energies are tied to one measured line, so the functionals' agreement on their size shows little, and it's their changes between members that test them. The runs have a frozen core, and on our test molecules r²SCAN's 2p shifts of Al, Si, P and S were on average 6 to 7% larger than all-electron PySCF's, by up to 0.6 eV, and some metals' were off by as large a share or more. A small shift whose initial- and final-state parts nearly cancel can be off by a larger one. A member with unlike atoms of an element gives the sort that its note names. Unless the quantity names an element, that atom can be of another element from one member to the next, as the one that binds comes first. Outside metals each face has its own zero, its vacuum level, so a change of binding energy between faces includes that of their potentials, and spectra wouldn't show it as it stands. Members can differ in their site and coverage, and their own records have the known errors."], "members": [{"member": "Ru(0001), with a quarter layer of O in hcp hollows (2×2)", "note": "2p3/2 of S in SH, bonded to H, and to 3 Ru of the surface", "r²SCAN": 162.48, "RPBE": 162.54, "PBEsol": 162.58}, {"member": "W(110), with half a layer of O in threefold hollows (2×1)", "note": "2p3/2 of S in SH, bonded to H, and to 3 W of the surface; its sort is unchecked against measurements", "r²SCAN": 162.34, "RPBE": 162.4, "PBEsol": 162.43}, {"member": "bare TiN(100)", "note": "2p3/2 of S in SH, bonded to H, and to 2 Ti of the surface; its sort is unchecked against measurements", "r²SCAN": 161.82, "RPBE": 161.81, "PBEsol": 161.8}], "agreement": {"margin": 0.1, "all methods": {"on_each_member's_sign": {"agree": 3, "disagree": 0}, "on_each_pair's_order": {"agree": 3, "disagree": 0}}, "RPBE against r²SCAN": {"on_each_member's_sign": {"agree": 3, "disagree": 0}, "on_each_pair's_order": {"agree": 3, "disagree": 0}, "mean_difference": 0.0367, "mean_absolute_difference_as_percent_of_the_mean_size": 0.0, "mean_absolute_difference_in_changes_between_members_as_percent_of_their_mean_size": 10.6}, "PBEsol against r²SCAN": {"on_each_member's_sign": {"agree": 3, "disagree": 0}, "on_each_pair's_order": {"agree": 3, "disagree": 0}, "mean_difference": 0.0567, "mean_absolute_difference_as_percent_of_the_mean_size": 0.0, "mean_absolute_difference_in_changes_between_members_as_percent_of_their_mean_size": 18.2}}}, {"quantity": "shift from the substrate's own line, of a surface atom that the species has changed, in eV", "methods_and_checks": ["Plane-wave PAW DFT in VASP 6.6.1, as the difference of total energies with and without a core hole, corrected on a surface for the hole's periodic images. Each functional takes the same structure, which r²SCAN+rVV10 in our DFT code relaxed, mostly from a learned potential's proposal. Each element's binding energies are tied to one measured line, so the functionals' agreement on their size shows little, and it's their changes between members that test them. The runs have a frozen core, and on our test molecules r²SCAN's 2p shifts of Al, Si, P and S were on average 6 to 7% larger than all-electron PySCF's, by up to 0.6 eV, and some metals' were off by as large a share or more. A small shift whose initial- and final-state parts nearly cancel can be off by a larger one. A member with unlike atoms of an element gives the sort that its note names. Unless the quantity names an element, that atom can be of another element from one member to the next, as the one that binds comes first. Outside metals each face has its own zero, its vacuum level, so a change of binding energy between faces includes that of their potentials, and spectra wouldn't show it as it stands. Members can differ in their site and coverage, and their own records have the known errors."], "members": [{"member": "Ru(0001), with a quarter layer of O in hcp hollows (2×2)", "note": "3d5/2 of surface Ru bonded to 9 Ru, and to S of the species", "r²SCAN": -0.32, "RPBE": -0.29, "PBEsol": -0.28}, {"member": "W(110), with half a layer of O in threefold hollows (2×1)", "note": "4f7/2 of surface W bonded to O and 10 W, and to S of the species; its sort is unchecked against measurements", "r²SCAN": 0.19, "RPBE": 0.16, "PBEsol": 0.16}, {"member": "bare GaAs(110)", "note": "2p3/2 of surface Ga bonded to 3 As, and to S of the species; its sort is unchecked against measurements", "r²SCAN": -0.07, "HSE06": -0.07, "PBEsol": -0.05}, {"member": "bare Ge(100), with buckled dimers (p(2×2))", "note": "3d5/2 of surface Ge bonded to 3 Ge, and to S of the species; its sort is unchecked against measurements", "r²SCAN": 0.22, "HSE06": 0.24, "PBEsol": 0.2}, {"member": "bare InAs(110)", "note": "3d5/2 of surface In bonded to 3 As, and to S of the species; its sort is unchecked against measurements", "r²SCAN": -0.06, "HSE06": -0.05, "PBEsol": -0.03}, {"member": "bare InP(110)", "note": "3d5/2 of surface In bonded to 3 P, and to S of the species; its sort is unchecked against measurements", "r²SCAN": -0.15, "HSE06": -0.14, "PBEsol": -0.11}, {"member": "bare TiN(100)", "note": "2p3/2 of surface Ti bonded to 5 N, and to S of the species; its sort is unchecked against measurements", "r²SCAN": 0.31, "RPBE": 0.25, "PBEsol": 0.24}, {"member": "bare rutile TiO₂(110)", "note": "2p3/2 of surface Ti bonded to 5 O, and to S of the species; its sort is unchecked against measurements", "r²SCAN": -0.1, "HSE06": -0.22, "PBEsol": -0.07}], "agreement": {"margin": 0.1, "all methods": {"on_each_member's_sign": {"agree": 5, "disagree": 0, "too_close_to_tell": 3}, "on_each_pair's_order": {"agree": 19, "disagree": 0, "too_close_to_tell": 9}}, "PBEsol against r²SCAN": {"on_each_member's_sign": {"agree": 5, "disagree": 0, "too_close_to_tell": 3}, "on_each_pair's_order": {"agree": 19, "disagree": 0, "too_close_to_tell": 9}, "mean_difference": 0.005, "mean_absolute_difference_as_percent_of_the_mean_size": 19.7, "mean_absolute_difference_in_changes_between_members_as_percent_of_their_mean_size": 17.9}, "HSE06 against r²SCAN": {"on_each_member's_sign": {"agree": 2, "disagree": 0, "too_close_to_tell": 3}, "on_each_pair's_order": {"agree": 4, "disagree": 0, "too_close_to_tell": 6}, "mean_difference": -0.016, "mean_absolute_difference_as_percent_of_the_mean_size": 26.7, "mean_absolute_difference_in_changes_between_members_as_percent_of_their_mean_size": 37.2}, "RPBE against r²SCAN": {"on_each_member's_sign": {"agree": 3, "disagree": 0}, "on_each_pair's_order": {"agree": 2, "disagree": 0, "too_close_to_tell": 1}, "mean_difference": -0.02, "mean_absolute_difference_as_percent_of_the_mean_size": 14.6, "mean_absolute_difference_in_changes_between_members_as_percent_of_their_mean_size": 14.3}}}, {"quantity": "S 2p3/2 binding energy from the clean face's vacuum level, in eV", "methods_and_checks": ["Plane-wave PAW DFT in VASP 6.6.1, as the difference of total energies with and without a core hole, corrected on a surface for the hole's periodic images. Each functional takes the same structure, which r²SCAN+rVV10 in our DFT code relaxed, mostly from a learned potential's proposal. Each element's binding energies are tied to one measured line, so the functionals' agreement on their size shows little, and it's their changes between members that test them. The runs have a frozen core, and on our test molecules r²SCAN's 2p shifts of Al, Si, P and S were on average 6 to 7% larger than all-electron PySCF's, by up to 0.6 eV, and some metals' were off by as large a share or more. A small shift whose initial- and final-state parts nearly cancel can be off by a larger one. A member with unlike atoms of an element gives the sort that its note names. Unless the quantity names an element, that atom can be of another element from one member to the next, as the one that binds comes first. Outside metals each face has its own zero, its vacuum level, so a change of binding energy between faces includes that of their potentials, and spectra wouldn't show it as it stands. Members can differ in their site and coverage, and their own records have the known errors."], "members": [{"member": "bare GaAs(110)", "note": "2p3/2 of S in SH, bonded to H, and to Ga of the surface; its sort is unchecked against measurements", "r²SCAN": 166.32, "HSE06": 166.29, "PBEsol": 166.38}, {"member": "bare Ge(100), with buckled dimers (p(2×2))", "note": "2p3/2 of S in SH, bonded to H, and to Ge of the surface; its sort is unchecked against measurements", "r²SCAN": 166.76, "HSE06": 166.73, "PBEsol": 166.75}, {"member": "bare InAs(110)", "note": "2p3/2 of S in SH, bonded to H, and to In of the surface; its sort is unchecked against measurements", "r²SCAN": 166.01, "HSE06": 165.97, "PBEsol": 166.07}, {"member": "bare InP(110)", "note": "2p3/2 of S in SH, bonded to H, and to In of the surface; its sort is unchecked against measurements", "r²SCAN": 166.09, "HSE06": 166.06, "PBEsol": 166.16}, {"member": "bare rutile TiO₂(110)", "note": "2p3/2 of S in SH, bonded to H, and to Ti of the surface; its sort is unchecked against measurements", "r²SCAN": 167.43, "HSE06": 167.51, "PBEsol": 167.46}], "agreement": {"margin": 0.1, "all methods": {"on_each_member's_sign": {"agree": 5, "disagree": 0}, "on_each_pair's_order": {"agree": 9, "disagree": 0, "too_close_to_tell": 1}}, "HSE06 against r²SCAN": {"on_each_member's_sign": {"agree": 5, "disagree": 0}, "on_each_pair's_order": {"agree": 9, "disagree": 0, "too_close_to_tell": 1}, "mean_difference": -0.01, "mean_absolute_difference_as_percent_of_the_mean_size": 0.0, "mean_absolute_difference_in_changes_between_members_as_percent_of_their_mean_size": 6.8}, "PBEsol against r²SCAN": {"on_each_member's_sign": {"agree": 5, "disagree": 0}, "on_each_pair's_order": {"agree": 9, "disagree": 0, "too_close_to_tell": 1}, "mean_difference": 0.042, "mean_absolute_difference_as_percent_of_the_mean_size": 0.0, "mean_absolute_difference_in_changes_between_members_as_percent_of_their_mean_size": 5.4}}}]}